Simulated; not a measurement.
{"formula": "AcMg3Sb3", "space_group": "R-3", "property": "orbital make-up of the electronic states", "method": {"name": "r²SCAN+rVV10, with Löwdin's projections of the states", "program": "our DFT code", "known_error": "In our tests on 61 crystals, our DFT code and VASP agreed within 0.05 eV on a centre and 1 point on a share nine times in ten, but another choice of orbitals often changes a share by 10 to 60% of itself, and typically moves a centre by 0.1 eV, or by 0.3 for an early metal's d and 0.7 for a metal's p."}, "notes": ["Our DFT code projects the states on free atoms' orbitals, made orthogonal by Löwdin's method, and our own script averages over energy, so counts and shares are approximate.", "A shell's centre is the mean energy of the middle 80% of its filled states, over all its element's atoms, and its marks are the means around their 10% and 90% points. Its count includes its share of the bonds, so a formally empty shell has one too.", "Energies are from the valence-band top, and states are counted down to −12 eV, or −17 for Ac 6d, Sb 5s and Sb 5p. A shell may have gaps between its marks, so its centre is a mean and needn't be a level. Weight in a distant band can pull a mark far out, and the centre too.", "The shares of the highest filled and the lowest empty state are means over any states that are degenerate with them. Those within 0.3 eV can differ, since a flatter band nearby can outweigh that state.", "The rest of the states lies in shells that aren't named, such as most elements' outer s, or in no orbital, as between the atoms. Most metals' empty p shells aren't projected on, so their neighbours' counts and shares take in part of that weight.", "The d shell of Ac is wide enough to take in part of the neighbours' states, so its weight in the filled states can be too high.", "The f shell of Ac is empty in the free atom, so its count is mixed in from other states, and its weight in the filled states depends much on the projection.", "These states are calculated without spin–orbit coupling, which would split Sb 5p.", "The remaining notes are on the crystal's structure and ground state.", "Without spin–orbit coupling, a narrow gap in r²SCAN+rVV10 of a compound of Sb, Te, Hg or Tl can be too wide as well as too narrow.", "With spin–orbit coupling a gap in r²SCAN+rVV10 is usually too narrow, so it needn't be nearer the real one than the gap without."], "values": {"filled_shells": {"Ac 6d": {"electrons_per_atom": 2.0, "centre_eV": null, "lower_mark_eV": null, "upper_mark_eV": -0.9}, "Ac 5f": {"electrons_per_atom": 0.4, "centre_eV": -2.24, "lower_mark_eV": -8.3, "upper_mark_eV": -0.5}, "Sb 5s": {"electrons_per_atom": 1.7, "centre_eV": -8.69, "lower_mark_eV": -9.2, "upper_mark_eV": -7.0}, "Sb 5p": {"electrons_per_atom": 4.5, "centre_eV": -1.78, "lower_mark_eV": -3.4, "upper_mark_eV": -0.6}}, "shares_within_0.3_eV_of_the_valence_band_top_percent": {"Sb 5p": 86, "Ac 5f": 7, "Ac 6d": 4, "the rest": 3}, "shares_within_0.3_eV_of_the_conduction_band_bottom_percent": {"Ac 6d": 62, "Sb 5p": 11, "Ac 5f": 2, "Sb 5s": 1, "the rest": 24}, "shares_of_the_highest_filled_state_percent": {"Sb 5p": 88, "Ac 5f": 10, "the rest": 2}, "shares_of_the_lowest_empty_state_percent": {"Ac 6d": 52, "Sb 5p": 15, "Sb 5s": 1, "Ac 5f": 1, "the rest": 30}}, "structure": {"cell": {"a": 8.171, "c": 23.387}, "sites": [["Ac", "6c", 0, 0, 0.1662], ["Mg", "18f", 0.0039, 0.3274, 0.6235], ["Sb", "18f", 0.0025, 0.3399, 0.4144]], "relaxed_in": "r²SCAN+rVV10", "starting_structure": "a calculated one from the Alexandria database"}, "ground_state": {"method": "r²SCAN+rVV10", "program": "our DFT code", "energy_above_hull_meV_per_atom": 0, "magnetic_order": "none"}, "notes_on_the_results": {"notes": ["Part of Ac 6d lies far down, among the s bands, which pull its lower mark down to −8.7 eV, and can pull its centre too, which comes out at −2.77 eV, so neither is given as a value."]}, "run_times": {"this_property": ["Our DFT code, r²SCAN+rVV10 single point with density of states (14 atoms, 4×4×4 k-mesh, 8×8×8 k-mesh for the density of states): 59 s on 16 vCPUs (Intel Xeon)."]}}